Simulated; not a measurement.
{"formula": "TlGaSe2", "space_group": "C2/c", "property": "relaxed structure and formation energy", "method": {"name": "r²SCAN+rVV10", "program": "our DFT code", "known_error": "On compounds with a large volume per atom in our tests, it missed measured formation enthalpies by 0.06 eV per atom and volumes by 1.7% on average. Its competing phases and elements may have used any of our builds. Put on one zero, their energies agreed within 0.13 meV per atom in nine of ten, but about one magnetic run in fifty ended in another state."}, "notes": ["The values with spin–orbit coupling rest on a further run, with no atom moved. All the others leave it out. In our tests on six compounds, our DFT code and VASP differed by 0.01 eV per atom on average in the coupling's effect on the formation energy.", "The hull is built from a list of measured and predicted phases of these elements, in the same method. Most of those were relaxed by a learned potential and then loosely by DFT, which in a few left the potential's cell as it was.", "Without spin–orbit coupling, which lowers free atoms of Tl, Pb, Bi and Po, the cohesive energy is too high.", "A label such as Tl1 counts that element's sites, in the structure's order.", "The formation energy is relative to hcp Tl, α-Ga and trigonal Se.", "The gap in r²SCAN+rVV10 is typically 20 to 30% too narrow, by our tests.", "With spin–orbit coupling a gap in r²SCAN+rVV10 is usually too narrow, so it needn't be nearer the real one than the gap without."], "caution": "Some of these results are doubtful; see the notes after them.", "structure": {"cell": {"a": 10.753, "b": 10.746, "c": 15.628, "beta": 100.84}, "sites": [["Tl", "8f", 0.0471, 0.2002, 0.391], ["Tl", "8f", 0.2165, 0.4426, 0.119], ["Ga", "8f", 0.0999, 0.1839, 0.6622], ["Ga", "8f", 0.1475, 0.4311, 0.8405], ["Se", "4e", 0, 0.4337, 0.25], ["Se", "4e", 0, 0.9546, 0.25], ["Se", "8f", 0.0499, 0.306, 0.9361], ["Se", "8f", 0.2045, 0.0632, 0.5667], ["Se", "8f", 0.2391, 0.1936, 0.2469]], "relaxed_in": "r²SCAN+rVV10", "before_relaxation": {"source": "a measured one from the Crystallography Open Database", "space_group": "C2/c", "cell": {"a": 10.779, "b": 10.776, "c": 15.663, "beta": 99.99}, "sites": [["Tl", "8f", 0.0353, 0.1891, 0.386], ["Tl", "8f", 0.2156, 0.4377, 0.1136], ["Ga", "8f", 0.1, 0.191, 0.662], ["Ga", "8f", 0.145, 0.438, 0.839], ["Se", "4e", 0, 0.426, 0.25], ["Se", "4e", 0, 0.946, 0.25], ["Se", "8f", 0.048, 0.312, 0.938], ["Se", "8f", 0.207, 0.062, 0.571], ["Se", "8f", 0.238, 0.19, 0.248]]}}, "values": {"formation_energy_eV_per_atom": -0.673, "energy_above_hull_meV_per_atom": 0, "cohesive_energy_eV_per_atom": 3.37, "band_gap_eV": 1.52, "gap_is_direct": false, "least_direct_gap_eV": 1.61, "density_g_per_cm3": 6.47, "volume_Å3_per_atom": 27.71, "magnetic_order": "none", "formation_energy_with_spin_orbit_eV_per_atom": -0.633, "band_gap_with_spin_orbit_eV": 1.29, "least_direct_gap_with_spin_orbit_eV": 1.37, "dimensions_of_bonding": 3, "is_polar": false, "nearest_neighbours_Å": {"Ga–Se": 2.39, "Tl–Se": 3.28}, "neighbours": {"Tl1": "7 Se at 3.28 to 3.66 Å and 2 Tl at 3.78 and 3.83 Å [1 more Se at 4.05 Å]", "Tl2": "8 Se (6 at 3.32 to 3.43 and 2 at 3.87 to 3.91 Å), 2 Tl at 3.78 and 3.83 Å and 2 Ga at 3.86 and 3.92 Å", "Ga1 and Ga2": "4 Se at 2.39 to 2.41 Å [GaSe₄ tetrahedron, angles 104 to 114°]", "Se1, Se2 and Se5": "2 Ga at 2.40 to 2.41 Å (104 to 106° apart) and 4 Tl at 3.31 to 3.41 Å", "Se3": "2 Ga at 2.39 and 2.40 Å (103° apart) and 4 Tl (2 at 3.28 to 3.41 and 2 at 3.87 to 3.91 Å)", "Se4": "2 Ga at 2.40 and 2.41 Å (106° apart) and 3 Tl (1 at 3.29, 1 at 3.43 and 1 at 3.66 Å)"}, "shortest_distances_of_other_pairs_Å": {"Ga–Ga": 3.75}, "lowest_mixture_of_other_formulas": [{"formula": "Ga2Se3", "space_group": "Cc", "share_of_atoms": 0.625, "formation_energy_eV_per_atom": -0.694, "structure_is_from": "the Materials Project"}, {"formula": "Tl2Se", "space_group": "P3", "share_of_atoms": 0.375, "formation_energy_eV_per_atom": -0.424, "structure_is_by_analogy": true}], "energy_above_that_mixture_meV_per_atom": -80}, "measured": ["Measured at an unlisted temperature: a = 10.779 Å, b = 10.776 Å, c = 15.663 Å and β = 99.99° (Johnsen et al., Chemistry of Materials, 2011; COD 4000782). The relaxed volume is 1.0% smaller. In the measured cell, the relaxed fractional coordinates put every atom within 0.19 Å of its measured place.", "Measured: band gap 1.95 eV (monoclinic, indirect).", "Measured: band gap 1.93 eV (indirect).", "Measured: band gap 1.93 eV.", "Measured: density 6.4 g/cm³.", "Measured: density 6.34 g/cm³ (single crystal, 293 K).", "Measured: volume 28.00 Å³/atom (diffraction)."], "notes_on_the_results": {"notes": ["DFT reaches this structure both by itself and after a learned potential has taken the relaxation's first steps. No distortion of lower symmetry was looked for, except any that an order of spins or orbitals brings, so the crystal may be unstable against one.", "Through its 7 Se, Tl1 shares faces with 3 Tl, edges with 4 Tl and 3 Ga, and corners with 1 Tl and 8 Ga. Through its 8 Se, Tl2 shares faces with 2 Tl, edges with 5 Tl and 7 Ga, and corners with 7 Tl and 2 Ga. Through its 4 Se, each Ga shares edges with 5 Tl, and corners with 5 Tl and 4 Ga (Ga–Se–Ga 103 to 106°).", "Another structure of this formula, a measured one (COD 7221239) in space group I4/mcm, lies 1 meV per atom below the crystal, which counts as a tie, and its volume is about 7% smaller.", "The relaxed crystal is itself among the listed phases, one from the Materials Project, and the Materials Project or the COD lists a sample in its space group.", "No moments survive from a start with parallel spins.", "The band gap is indirect, from Γ to a point near k = (0, 0.24, 0). At their nearest, the two edges' k-points lie 0.14 Å⁻¹ apart. The least direct gap lies at a point near k = (0, 0.13, 0). Here k is in the reciprocal axes of the conventional cell.", "Its band edges weren't searched for again with spin–orbit coupling, so its gap with that may be too wide."]}, "run_times": {"relaxation_and_ground_state": ["The learned potential PET-MAD, first guess at the structure, which DFT may not use (32 atoms): 17 s on 4 vCPUs (Intel Xeon).", "Our DFT code, r²SCAN+rVV10 single point, 2 runs (32 atoms, 16 k-points, spin-polarised): 14 to 20 s each on 16 vCPUs (AMD EPYC).", "Our DFT code, r²SCAN+rVV10 single point (32 atoms, 9 k-points): 21 s on 4 vCPUs (AMD EPYC).", "Our DFT code, r²SCAN+rVV10 relaxation, 5 runs (32 atoms): from 11 s (9 k-points, 3 steps) to 38 s (16 k-points, 8 steps) on 16 vCPUs (AMD EPYC), summing to 2.0 min.", "Our DFT code, r²SCAN+rVV10 single point with band energies, 4 runs (32 atoms, 16 k-points): from 13 s (bands at 9 k-points) to 28 s (bands at 52 k-points) on 16 vCPUs (AMD EPYC), summing to 85 s.", "Our DFT code, r²SCAN+rVV10+SOC single point with band energies (32 atoms, 9 k-points, bands at 14 k-points): 70 s on 16 vCPUs (AMD EPYC).", "Together these used 85 vCPU-minutes."]}}